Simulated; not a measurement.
{"formula": "Bi3SbTe6", "space_group": "R-3m", "property": "dielectric response", "method": {"name": "r²SCAN perturbation theory for the field, and r²SCAN+rVV10 finite displacements for the vibrations, at 0 K", "program": "dft", "known_error": "In our tests of r²SCAN on salts of Pb or Bi, without spin–orbit coupling, the static permittivity was typically 17% from the measured one and up to 68% (12 crystals), and the electronic permittivity was typically 26% too low where it was over 10 (6 crystals)."}, "notes": ["The indices and the reflectance, at normal incidence, hold well below the gap and above the vibrations, and the polarisability is by Clausius and Mossotti's relation. A single permittivity is a mean over directions, and the single index and the reflectance follow from the mean electronic permittivity. The principal indices are listed lowest first, and the birefringence is their spread.", "Tensors have x along a and y in the plane of a and b, and a Born tensor is that of the atom at its site's listed position, with a row for each direction of the field. An element's sites are numbered in the structure's order.", "The listed frequencies are harmonic, at Γ and transverse, with each degenerate set given once. Stability away from Γ wasn't calculated.", "The remaining notes are on the crystal's structure and ground state.", "The ground state's band edges weren't searched for again with spin–orbit coupling, so its gap with that may be too wide. The ground state's two gaps alone don't show whether spin–orbit coupling has inverted the bands.", "Without spin–orbit coupling, the gap in r²SCAN+rVV10 of a compound of Pb, Bi or Po can be far wider than the real one, as it is in PbTe and Bi₂Te₃.", "With spin–orbit coupling a gap in r²SCAN+rVV10 is usually too narrow, unless the bands are inverted, so it needn't be nearer the real one than the gap without."], "caution": "Some of these results are doubtful; see the notes after them.", "values": {"static_permittivity": 88.6, "electronic_permittivity": 26.6, "ionic_permittivity": 62.0, "refractive_index": 5.16, "principal_refractive_indices": [4.395, 5.501, 5.501], "birefringence": 1.107, "reflectance_below_the_gap": 0.456, "electronic_polarisability_Å3_per_formula_unit": 73.8, "static_permittivity_tensor": [[121, 0, 0], [0, 121, 0], [0, 0, 24.7]], "electronic_permittivity_tensor": [[30.3, 0, 0], [0, 30.3, 0], [0, 0, 19.3]], "born_charges_e": [{"site": "Bi", "mean": 6.12, "tensor": [[7.45, 0.39, -0.25], [0.39, 7.9, 0.14], [-0.16, 0.09, 3.0]]}, {"site": "Sb", "mean": 6.39, "tensor": [[7.87, 0, 0], [0, 7.87, 0], [0, 0, 3.43]]}, {"site": "Te1", "mean": -5.42, "tensor": [[-6.0, 0, 0], [0, -6.0, 0], [0, 0, -4.27]]}, {"site": "Te2", "mean": -3.4, "tensor": [[-4.48, 0, 0], [0, -4.48, 0], [0, 0, -1.22]]}, {"site": "Te3", "mean": -5.43, "tensor": [[-5.84, 0, 0], [0, -6.2, -0.1], [0, 0.11, -4.26]]}, {"site": "Te4", "mean": -3.5, "tensor": [[-4.95, 0.27, 0.19], [0.27, -4.64, -0.11], [0.11, -0.07, -0.89]]}], "infrared_active_frequencies_cm-1": [34, 36, 42, 55, 56, 70, 75, 79, 86, 99, 102, 103, 103, 104, 112, 112, 123, 125, 141], "permittivity_that_each_adds": [0.87, 0.05, 0.02, 0.01, 27.2, 30.5, 0.09, 0.26, 0.47, 0.17, 0.08, 0.47, 0.12, 0.01, 0.77, 0.07, 0.0, 0.14, 0.67], "other_optical_frequencies_cm-1": [38, 40, 50, 51, 53, 55, 63, 72, 75, 84, 95, 96, 104, 107, 108, 111, 135, 140, 154], "highest_polar_longitudinal_frequency_cm-1": 150}, "structure": {"cell": {"a": 8.737, "c": 31.327}, "sites": [["Bi", "18h", 0.1659, 0.8341, 0.7316], ["Sb", "6c", 0, 0, 0.3972], ["Te", "3a", 0, 0, 0], ["Te", "6c", 0, 0, 0.2126], ["Te", "9e", 0.5, 0, 0], ["Te", "18h", 0.162, 0.838, 0.5481]], "relaxed_in": "r²SCAN+rVV10", "starting_structure": "an ordered model of a disordered alloy, made by putting other elements into a structure from the Materials Project or the Crystallography Open Database and relaxing it with the learned potential PET-OMat"}, "ground_state": {"method": "r²SCAN+rVV10", "program": "dft", "energy_above_hull_meV_per_atom": 0, "magnetic_order": "none"}, "notes_on_the_results": {"notes": ["The least direct gap is only 0.56 eV in r²SCAN, whose gaps are usually too narrow, and spin–orbit coupling is left out, so the electronic permittivity and the figures that follow from it may be far off.", "Of the 62.0 that the ions add to the mean permittivity, 30.5 comes from the vibration at 70 cm⁻¹ (kinetic energy 54% Te, 34% Sb and 13% Bi) and 27.2 from that at 56 cm⁻¹ (60% Te and 39% Bi). The lowest vibration that adds 0.1 or more is at 34 cm⁻¹ (82% Bi and 18% Te), and adds 0.87. The polar vibrations' mean frequency, weighted by what each adds and taken over inverse squares, is 62 cm⁻¹.", "The lowest optical vibration's kinetic energy is 82% Bi and 18% Te, and the highest one's 46% Te, 30% Sb and 25% Bi.", "Spin–orbit coupling more than halves the gap in r²SCAN+rVV10, so these values, which leave it out, may be far off.", "The structure's symmetry forbids piezoelectricity."]}, "run_times": {"this_property": ["r²SCAN+rVV10 finite-difference Γ-point phonons with their ground state (20 atoms, 108 k-points): 9.2 min on 16 vCPUs (AMD EPYC).", "r²SCAN DFPT permittivity and Born charges with their ground state (20 atoms, 108 k-points, 108-point k-mesh for the density and further k-points of its own for the field's response): 6.7 min on 16 vCPUs (AMD EPYC).", "Together these used 4.2 vCPU-hours."]}}